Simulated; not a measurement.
{"film": "Mo5Si3", "face": "Mo₅Si₃(110)", "precursor": "Mo(PF3)6", "co_reactants": ["SiH3CH3"], "about": "A calculated cycle of thermal atomic layer deposition (ALD), in growth on one face of the film itself, so it says nothing of nucleation on another material. Its values are calculated, and use a measurement only where they say so. The precursor and the process may never have been tried, and volatility wasn't calculated. * marks an adsorbed species, (g) a gas and (s) a solid. Formulas show which atoms are joined, and no multiple bonds.", "caveat": "In rev-vdW-DF2's tests of this slab with Cl, CO and an adatom, a finer k-mesh than the energies' moved an energy of adsorption by up to 0.01 eV (0.7%), a wider cell (where the site was the same) by 0.010 eV (0.5%), and more held layers by 0.11 eV (5.8%), where the percentages are of those energies' mean size.", "conditions": "Mo(PF3)6 at 10 Pa for 2 s, then SiH3CH3 at 100 Pa for 10 s, each followed by 5 s in vacuum.", "method": {"slab": "The slab was cut from the crystal at rev-vdW-DF2's lattice (a = 9.661, c = 4.905 Å), and is 6.8 Å thick, with its lowest 39% of atoms held and Si outermost. In rev-vdW-DF2 it had the lowest surface energy of 18 endings of 3 low-index faces that aren't polar, each in its smallest cell, at chemical potentials midway between those of the film's equilibria with its two neighbouring solids.", "dft": "Plane-wave PAW DFT in our DFT code. Each adsorbed fragment and each step was calculated alone on a slab about 11 to 14 Å wide. Learned potentials proposed poses and paths, and rev-vdW-DF2 gave the structures and the adsorbates' harmonic vibrations. r²SCAN+rVV10, optB88-vdW and RPBE are single points on those. optB88-vdW is close kin to rev-vdW-DF2, so their agreement shows little. RPBE has no dispersion, and can leave a molecule unbound on those structures, which acts as a false barrier to its landing, so its kinetics means little for bulky precursors.", "network": "The steps were listed by rule: the loss of each ligand, the scissions of small fragments, chosen transfers of H and of ligands, and the ways to volatile products. A step outside that list may be faster. A metal complex or silane that any of our cycles doses is taken only in the pose in which it lands, even where a step makes it on the face. Some have a form that is lower by 0.2 to about 2 eV, so such a step can be far too slow. No step here joins C* to C2*, which can matter. ", "rates": "Harmonic transition-state theory, on the adsorbates' own modes less a saddle's lowest, with those under 50 cm⁻¹ raised to that, and ideal gases with their full entropy. There's no tunnelling, and equivalent paths count once. Diffusion and a molecule's landing in its adsorbed state are assumed to have no barrier. An atom joins or leaves a solid, with no barrier, as a bare adatom. On a flat face a lone one usually lies well above the solid, so the last ligand may leave more easily at a real step or island. A metal atom can also do so with one of the face's O, as at a kink, and in a further run with one halogen. Either can give etching, which may or may not be real. Where DFT's layers of a compound film's own elements, or of Al or Zn, gather into islands, atoms also pass straight between those and the solids, which can speed etching as well as growth, though a step's values are a lone adatom's. Other atoms first have to leave theirs.", "simulation": "Our own mean-field rate equations, with 15 sites a nm² and nothing fitted to measurements, ran from the clean face for up to 100 cycles. Residues can go on building up for thousands, so even a growth that isn't marked as still changing may later fall, or stop. By-products never return, one with a metal, Si or B but no C or H leaves no faster than its vapour pressure in that functional allows (where it isn't also a reactant, and the calculated solids and 100 Pa of O2 can make it up; RPBE's is often many powers of ten above the others', and can give false etching), and the face keeps its structure. In a cycle, residues stay on top and block the face, and a solid that their chemical potentials favour is only noted. The precursor was also run by itself, on the steps that all its cycles on this face share, and once more with its metal's carbides, nitrides, oxides and phosphides free to grow and one atomic layer of the film within reach. Any carbon of its own can also become graphite, with no barrier, in a third such run, and in no other. In those three its own O, and its N except on a nitride, are crowded as its other fragments are. No other solid has a surface of its own, so the model can miss the growth of an oxide that ends a real window. The cycles ended sooner only where they repeated exactly, or were very slow to integrate. Any others are marked as still changing if their deposit varied by over 5% plus 0.005 atoms a nm² in the last 30, unless they swing. A swing's mean can depend on the time steps. The metal and each calculated compound of the film's two elements can grow, with no barrier to nucleation or to mixing, though a bare metal atom reaches a compound only through its pure solid, and one atomic layer of the earlier film can react in each cycle, or in the whole of a reactant's run by itself. Many windows rest on that depth. Si or B that nothing takes up stays adsorbed, so its dose limits itself by assumption. Bare foreign adatoms that are under 1e-20 a site name no solid, unless the face also holds islands of them, or bare carbon chains.", "crowding": "A fragment's binding weakens as in DFT's layers of it, or of one with the same two or more atoms other than H, and steeply beyond the densest, which a small cell can make too sharp for a large ligand. Any other, and NH3, is raised by the layer's spreading pressure times its van der Waals footprint, and if it's volatile by at most its binding. Any attraction in DFT's layers is left out, unless single atoms gather into islands. A gas with a calculated vapour pressure counts as volatile above 1e-4 Pa, a sharp switch that can itself start or stop the growth. Only this cycle's own layers lend their curves, so another cycle on this face may crowd the same fragment differently. A molecule that may lie on top of the layer takes almost no room, so one that evaporates slowly can pile up past a layer. A metal complex's saddle is raised as its reactants are, and any other by the mean of its two sides. There are no hydrogen bonds between unlike species, so NH3 and H2O are hindered too much. In 5678 of our rev-vdW-DF2 calculations of a fragment or a saddle in a layer of another, made after this rule was chosen, the mean rise was 0.52 eV, and 0.80 eV by this rule, whose mean error was 0.50 eV (77% of the rises' mean size). 40% of those layers were of O, CO, Cl or F, and 75% on pure metals. A full layer can jam, since a step's products need their whole size in it, which can give a false lack of growth. Growth can be very sensitive to those sizes: making one residue 7% smaller cut one cycle's a hundredfold, and giving fragments that differ only in H their own sizes, in place of one, moved some onsets by over 200 K, in several functionals alike. The model also assumes that H crowds only H, that bare metal atoms crowd only each other, that a co-reactant's own O, N, halogen, Si, B, Al or Zn species crowd only each other (but for O beside a halide or oxide precursor), and that all the rest crowd each other. In DFT's layers those groups do crowd each other. The assumption stands in for a real layer's defects and for reactions on top of it, so the groups' amounts can add up to more than a real face holds. One further run has a single group."}, "checks_against_measurements": ["This model missed our pass mark against published processes (70% of each outcome right, and temperatures within 50 K, better than guessing their median and 75% in order). So did an earlier version, whose cases guided its changes. It ran at its own doses, on flat faces, and is fitted to no case, but wasn't built blind to any. Growth counted, self-limited or not, at any temperature that the paper tried, unless one foreign solid stayed favoured. The figures are rev-vdW-DF2's. Its new cases are too few for a pass. Of 6 processes that grew the metal, it grew it in 3, but all of those are just old cases with one more dose. In 6 that grew an oxide or a nitride, it grew no metal, but nothing else either. For 7 precursors, its temperatures of decomposition were a mean 219 K from the published ones (42% of the absolute temperature; +162 K with its sign), or 120 K (23%; +40 K) if their carbon can become graphite, against 85 K for guessing their median. Many of the published ones are only upper bounds, and one is disputed. On the old cases, which are no test of the changes, it grew the metal in 19 of the 24 that did (RPBE in 4, and rev-vdW-DF2 in 2 if every adsorbate crowds every other), and wrongly in 3 of the 11 that didn't. It was off by 78 K (16%; +58 K) in 18 lowest reported temperatures of growth, against 47 K for guessing, and by 267 K (50%; +255 K) in 8 of decomposition, or 126 K (24%; +37 K) with graphite, against 86 K. Temperatures outside 50 to 650 °C count as those ends, and without graphite 9 of the 15 precursors didn't decompose below 650 °C. Most of the processes that grew the metal burn the ligands of Ru, Rh or Ir, and none confirms the model's growth from a chloride, or of a silicide or an aluminide.", "The model also missed our pass mark on published processes for Co, Cu, Ni, Pt, W and four nitrides, with no silicide or aluminide among them. They were listed beforehand, but the model was then changed after runs on closely related cycles, and a few weren't calculated. In rev-vdW-DF2 it grew the metal in 13 of 15 that did (7 if every adsorbate crowds every other, and 4 in RPBE), though two of those were only a Cu precursor's own decomposition. The count stayed at 13 until more of nitrogen's steps were added, which made it 14, but that came after these results had been seen, so the gain is no test. It grew the metal in just 2 of 12 more that had been set aside as poorer tests. It grew a conducting nitride in 2 of 10 that did, and only from 450 °C. Of 28 that gave an oxide, another nitride or nothing, it wrongly grew the conductor in 11 (4 with that crowding), and nothing in 14. With O₂ or O₃ as the only co-reactant, all 12 processes of Co, Cu, Ni and W really gave oxides, but it gave the metal in 7. It was off by a mean 122 K (23% of the absolute temperature; +89 K with its sign) in 11 lowest reported temperatures of growth, most of all on the nitrides, against 79 K for guessing their median. In 11 temperatures of decomposition, many only bounds and none on Cu or Ni, it was off by 264 K (51%; +264 K), or 135 K (26%; +84 K) with graphite, against 66 K. Those figures count as 650 °C the 2 that didn't grow below that, and the 7 that didn't decompose (1 with graphite).", "Against the tabulated enthalpies of 26 whole reactions of 12 precursors (halides, carbonyls and RuO₄), for each molecule of precursor, the mean absolute error was 1.57 eV (47% of the mean size) in rev-vdW-DF2, 1.59 (47%) in r²SCAN+rVV10, 1.94 (57%) in optB88-vdW and 1.76 (52%) in RPBE. Every one was too far uphill in every method, so the methods' spread doesn't show this error. VASP repeated three of them in all but RPBE, and was a further 0.05 to 0.36 eV uphill (2% to 13% of the error). In rev-vdW-DF2, 93 differences between them of over 0.3 eV (5.1 on average) were 15% off, and 95% had the right sign. So rev-vdW-DF2 missed our pass mark (0.5 eV and 15%). For 3 that burn two precursors' ligands, the mean absolute error was 5.53 eV (8.9% of the mean size) in rev-vdW-DF2, 4.46 (7.1%) in r²SCAN+rVV10, 5.67 (9.1%) in optB88-vdW and 4.88 (7.8%) in RPBE. So rev-vdW-DF2 missed our pass mark (the same).", "Against 15 barriers of small molecules on Ru, Rh, Ir and NiAl, derived from measurements (three are those of functionals that match molecular beams, one of them RPBE), the mean absolute error was 0.41 eV (46% of the mean size) in rev-vdW-DF2, 0.50 (55%) in r²SCAN+rVV10, 0.35 (39%) in optB88-vdW and 0.16 (18%) in RPBE. On average rev-vdW-DF2 put the 7 from the gas 0.56 eV (77%) too low, the 5 splittings on the surface 0.29 eV (31%) too low and the 3 recombinations 0.28 eV (22%) too high. In rev-vdW-DF2, 29 differences between them of over 0.2 eV (0.87 on average) were 58% off, and 86% had the right sign. So rev-vdW-DF2 missed our pass mark (0.2 eV and 25%, with differences under 50% off and 85% right in sign). RPBE met it. Trends between faces are barely tested. No measured case had a halogen, a precursor or a large ligand, or was on Mo or a silicide.", "Against 9 binding energies of H, O and small molecules on Ru, Rh and Ir, derived from measurements, the mean absolute error was 0.33 eV (29% of the mean size) in rev-vdW-DF2, 0.49 (43%) in r²SCAN+rVV10, 0.33 (29%) in optB88-vdW and 0.29 (25%) in RPBE. In rev-vdW-DF2, all of them were too strong. RPBE's error is mostly that of NH₃ and two alkanes, which it binds too weakly or not at all. In rev-vdW-DF2, 7 differences between them of over 0.2 eV (0.61 on average) were 25% off, and 100% had the right sign. So rev-vdW-DF2 missed our pass mark (0.2 eV and 25%, with differences under 50% off and 85% right in sign). Trends between faces are barely tested. No measured case had a halogen, a precursor or a large ligand, or was on Mo or a compound."], "this_network": {"fragments": 57, "steps": {"with a saddle": 73, "with no saddle on their lowest proposed path": 1, "with an estimated top": 1, "dropped, since a fragment of theirs falls apart by itself": 1, "left out for want of a value": 1}, "layers": 14, "left_out": ["Mo(PF3)3* → Mo(PF3)2* + PF3*"]}, "how_steps_are_given": "Each functional's list is the reaction energy and the barrier (electronic, in eV), and log10 of the rate constant per second at 200, 300 and 400 °C. All are for the bare face, and count from reactants that lie apart, so crowding changes them. A rate is the constant times each reactant's coverage, and a landing's is for one site at its dose's pressure. The bonds and the prefactor are rev-vdW-DF2's, and the prefactor goes with the electronic barrier at 300 °C. The lists of fastest steps rank only scissions, chosen transfers and desorption, and not additions or most other reverse steps, which may be faster.", "cycle": {"no_result": "The steps that have a value don't close into a cycle that gives only the film and gases."}, "competing_reactions": {"fastest_steps_of_each_reactant_and_ligand": {"Mo(PF3)6*": [{"step": "Mo(PF3)6* → Mo(PF3)6(g)", "rev-vdW-DF2": [0.48, 0.48, 13.0, 13.1, 13.1], "r²SCAN+rVV10": [0.59, 0.59, 12.0, 12.9, 13.1], "optB88-vdW": [0.69, 0.69, 11.0, 12.0, 12.8], "RPBE": [-0.26, 0.0, 13.0, 13.1, 13.1], "log10_prefactor": 17.3}, {"step": "Mo(PF3)6* → Mo(PF3)5* + PF3*", "rev-vdW-DF2": [-0.85, 1.34, -0.8, 1.7, 3.4], "r²SCAN+rVV10": [-1.07, 1.42, -1.6, 1.0, 2.9], "optB88-vdW": [-0.8, 1.23, 0.4, 2.7, 4.3], "RPBE": [0.47, 1.61, -3.6, -0.6, 1.4], "bonds_at_the_saddle": "Mo–P 3.77 Å", "log10_prefactor": 13.5}], "SiH3CH3*": [{"step": "SiH3CH3* → SiH2CH3* + H*", "rev-vdW-DF2": [-0.69, 0.02, 12.7, 12.7, 12.7], "r²SCAN+rVV10": [-0.7, 0.03, 12.6, 12.7, 12.7], "optB88-vdW": [-0.73, 0.02, 12.7, 12.7, 12.7], "RPBE": [-0.69, 0.02, 12.8, 12.8, 12.8], "bonds_at_the_saddle": "Si–H 1.95 Å", "log10_prefactor": 12.9}, {"step": "SiH3CH3* → SiH3CH3(g)", "rev-vdW-DF2": [1.25, 1.25, 3.6, 5.8, 7.3], "r²SCAN+rVV10": [1.38, 1.38, 2.2, 4.7, 6.4], "optB88-vdW": [1.15, 1.15, 4.7, 6.8, 8.2], "RPBE": [0.49, 0.49, 11.7, 12.5, 13.0], "log10_prefactor": 16.8}, {"step": "SiH3CH3* → SiH3* + CH3*", "rev-vdW-DF2": [-0.2, 1.77, -5.9, -2.7, -0.4], "r²SCAN+rVV10": [-0.17, 1.87, -7.0, -3.6, -1.2], "optB88-vdW": [-0.23, 1.85, -6.7, -3.4, -1.0], "RPBE": [-0.05, 1.95, -7.8, -4.3, -1.8], "bonds_at_the_saddle": "C–Si 2.32 Å", "log10_prefactor": 12.9}], "PF3*": [{"step": "PF3* → PF3(g)", "rev-vdW-DF2": [1.23, 1.23, 4.4, 6.5, 7.9], "r²SCAN+rVV10": [1.5, 1.5, 1.5, 4.1, 5.9], "optB88-vdW": [1.23, 1.23, 4.4, 6.4, 7.9], "RPBE": [0.61, 0.61, 11.0, 12.0, 12.6], "log10_prefactor": 17.3}, {"step": "PF3* → PF2* + F*", "rev-vdW-DF2": [-1.05, 0.84, 3.8, 5.3, 6.4], "r²SCAN+rVV10": [-1.02, 0.93, 2.8, 4.5, 5.7], "optB88-vdW": [-1.05, 0.88, 3.4, 5.0, 6.1], "RPBE": [-1.06, 0.87, 3.5, 5.0, 6.2], "bonds_at_the_saddle": "P–F 1.93 Å", "log10_prefactor": 12.7}]}, "by_thermodynamics": {"about": "Each reactant's most favourable overall reaction by itself or with the film, whatever its rate, among the calculated solids and this network's gases, by rev-vdW-DF2's free energy at 300 °C.", "Mo(PF3)6": {"reaction": "17/8 Mo5Si3(s) + Mo(PF3)6(g) → 15/8 Mo3Si(s) + 6 MoP(s) + 9/2 SiF4(g)", "electronic energy, and free energy at 200, 300 and 400 °C with each gas at 1 bar, in eV": {"rev-vdW-DF2": [-16.1, -18.45, -18.89, -19.32], "r²SCAN+rVV10": [-16.38, -18.72, -19.16, -19.6], "optB88-vdW": [-16.5, -18.85, -19.29, -19.72], "RPBE": [-15.41, -17.76, -18.2, -18.63]}, "agreement": "The functionals agree on the sign at 300 °C, where they differ by up to 1.09 eV, or 6% of its mean size."}, "SiH3CH3": {"reaction": "3/7 Mo5Si3(s) + SiH3CH3(g) → 8/7 MoSi2(s) + MoC(s) + 3 H2(g)", "electronic energy, and free energy at 200, 300 and 400 °C with each gas at 1 bar, in eV": {"rev-vdW-DF2": [-0.16, -1.35, -1.52, -1.71], "r²SCAN+rVV10": [0.06, -1.12, -1.3, -1.48], "optB88-vdW": [0.1, -1.09, -1.27, -1.45], "RPBE": [0.47, -0.71, -0.89, -1.07]}, "agreement": "The functionals agree on the sign at 300 °C, where they differ by up to 0.63 eV, or 51% of its mean size."}}, "decomposition_in_the_gas": {"method": "Single points in Gaussian bases in our DFT code, on PBE0-D3(BJ) structures, for the single steps that a search with the learned potential OrbMol-v2 found likeliest. Saddles have transition-state theory's rates, and bonds that break without one a ceiling, from rejoining at every collision. The rates are for 10 Pa of the vapour in 100 Pa of N2, and are forward ones alone, so less is lost where the products rejoin. Surfaces, chains and routes of several steps aren't counted, and can be far faster. Against 5 measured rates of silanes' and aluminium alkyls' eliminations at high pressure, the rates were off by a mean factor of 18.1 in ωB97M-V, 19.8 in PBE0-D3(BJ) and 86.0 in r²SCAN-D4. As free-energy barriers, in ωB97M-V, 8 differences between them of over 0.2 eV (0.68 on average) were 29% off, and 100% had the right sign. So ωB97M-V missed our pass mark (tenfold, with differences under 50% off and 85% right in sign). No transition metal's rate was checked, nor the slowing at low pressure. These rates aren't in the simulation.", "Mo(PF3)6": {"fastest_at_400_°C": "Mo(PF3)6 → Mo(PF3)5 + PF3", "log10 of a ceiling on the calculated channels' forward rate per second at 200, 300 and 400 °C": {"ωB97M-V": [0.9, 4.5, 6.5], "PBE0-D3(BJ)": [0.1, 3.7, 6.2], "r²SCAN-D4": [0.7, 4.3, 6.5], "ωB97M(2)": [-0.1, 3.6, 6.1]}}, "SiH3CH3": {"fastest_at_400_°C": "SiH3CH3 → SiHCH3 + H2", "doubts": ["This molecule is one of the check's. At 915 °C and high pressure, ωB97M-V's rate for single molecules is 1.8 times too slow."], "log10 of the calculated channels' forward rate per second at 200, 300 and 400 °C": {"ωB97M-V": [-14.1, -9.2, -5.7], "PBE0-D3(BJ)": [-12.9, -8.2, -4.9], "r²SCAN-D4": [-12.6, -7.9, -4.7], "ωB97M(2)": [-15.1, -10.0, -6.4], "CCSD(T)": [-14.6, -9.5, -6.0]}}}}, "simulated_growth": {"no_result": "Whether it grows is unknown, since a step or a species that a cycle may need has no value."}}